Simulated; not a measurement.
{"formula": "Fe2AlCl8", "space_group": "C2/m", "property": "Bader charges", "method": {"name": "r²SCAN+U+rVV10 (U = 2.5 eV on Fe), with Bader's analysis of the density", "program": "our DFT code", "known_error": "In our tests on over 100 crystals, our DFT code's and VASP's mean charges of an element differed by 0.01 e in the median, and by about 0.3 e at most, in perchlorates, where our DFT code's match a calculation with all the electrons."}, "notes": ["Sites are numbered by element in the order of the structure's list, and are given only where an element's atoms differ by 0.05 e or more.", "A Bader charge is not an oxidation state: in a salt it's usually smaller, and in an alloy it also counts how the atoms share the space.", "Our own script averages the atoms' charges, and gives any maximum of the density on a bond between two like atoms of a non-metal or metalloid to those atoms.", "The remaining notes are on the crystal's structure and ground state.", "In our tests on five chlorides and bromides, the gap in r²SCAN with a U was up to 1.5 eV too narrow.", "r²SCAN+U+rVV10 can choose the wrong magnetic order, or give one to a crystal that really has none."], "caution": "The crystal's structure or ground state is in some doubt; see the notes after the results.", "values": {"mean_charges_e": {"Fe": 1.49, "Al": 2.46, "Cl": -0.68}, "charges_of_unlike_sites_e": {"Cl1": -0.72, "Cl2": -0.58, "Cl3": -0.71}, "mean_basin_volumes_Å3": {"Fe": 12.0, "Al": 4.2, "Cl": 30.5}}, "structure": {"cell": {"a": 13.082, "b": 7.032, "c": 5.957, "beta": 89.78}, "sites": [["Fe", "4i", 0.1642, 0, 0.4129], ["Al", "2a", 0, 0, 0], ["Cl", "4i", 0.1563, 0, 0.795], ["Cl", "4i", 0.324, 0, 0.3196], ["Cl", "8j", 0.0689, 0.2311, 0.231]], "relaxed_in": "r²SCAN+U+rVV10 (U = 2.5 eV on Fe)", "starting_structure": "a calculated one from the Alexandria database"}, "ground_state": {"method": "r²SCAN+U+rVV10", "program": "our DFT code", "energy_above_hull_meV_per_atom": 133, "magnetic_order": "antiferromagnetic", "kind_of_order_is_decided_in_this_method": false}, "notes_on_the_results": {"notes": ["The remaining notes are on the crystal's structure and ground state.", "The crystal's relaxation moved far from the starting structure.", "The magnetic order is undecided, since the lowest states are too close to rank with confidence."]}, "run_times": {"this_property": ["Our DFT code, r²SCAN+U+rVV10 single point with Bader charges (22 atoms, 168 k-points, spin-polarised): 2.9 min on 16 vCPUs (Intel Xeon)."]}}